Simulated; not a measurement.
{"formula": "V2O3F", "space_group": "C2", "property": "relaxed structure and formation energy", "method": {"name": "r²SCAN+U (U = 1 eV on V)", "program": "dft", "known_error": "On oxides and halides with a U in our tests, it missed measured formation enthalpies by 0.03 eV per atom and volumes by 1% on average. Its competing phases and elements may have used any of our builds. Put on one zero, their energies agreed within 0.13 meV per atom in nine of ten, but about one magnetic run in fifty ended in another state."}, "notes": ["A learned potential took the relaxation's first steps, and DFT finished it. No distortion of lower symmetry was looked for, except any that an order of spins or orbitals brings, so the crystal may be unstable against one.", "The hull is built from a list of measured and predicted phases of these elements, in the same method. Most of those were relaxed by a learned potential and then loosely by DFT, which in a few left the potential's cell as it was.", "The energies of the metals with a U, and of O₂, F₂ and Cl₂, each have a shift that is fitted to measured formation enthalpies.", "In our tests on fluorides of Cr and Co, the method favoured the metal's higher valence by about 0.2 eV per metal atom, which bears on the energy above the hull.", "A label such as V1 counts that element's sites, in the structure's order.", "The formation energy is relative to V's fitted energy, O₂'s fitted energy and F₂'s fitted energy.", "The relaxed crystal is itself among the listed phases, one from the Materials Project.", "In our tests on oxides, the gap in r²SCAN with a U missed measured ones by 0.5 eV on average, and was about as often too wide as too narrow.", "r²SCAN+U can choose the wrong magnetic order, or give one to a crystal that really has none."], "caution": "Some of these results are doubtful; see the notes after them.", "values": {"formation_energy_eV_per_atom": -2.667, "energy_above_hull_meV_per_atom": 2, "band_gap_eV": 0.7, "gap_is_direct": false, "least_direct_gap_eV": 0.73, "density_g_per_cm3": 4.45, "volume_Å3_per_atom": 10.5, "magnetic_order": "ferromagnetic", "kind_of_order_is_decided_in_this_method": true, "net_moment_μB_per_formula_unit": 3.0, "dimensions_of_bonding": 3, "is_polar": true, "nearest_neighbours_Å": {"V–O": 1.75, "V–F": 2.01}, "neighbours": {"V1 and V3": "5 O at 1.75 to 1.95 Å and 1 F at 2.31 to 2.32 Å [VO₅F octahedron, uneven bonds, angles 77 to 100°]", "V2 and V4": "4 O at 1.93 to 1.99 Å and 2 F at 2.01 to 2.02 Å [VO₄F₂ octahedron, angles 84 to 97°]", "O1 and O4": "3 V (1 at 1.75 and 2 at 1.98 to 1.99 Å)", "O2, O3 and O5": "3 V at 1.93 to 1.95 Å", "F1 and F2": "3 V (2 at 2.01 to 2.02 and 1 at 2.31 to 2.32 Å, the nearest two 95° apart)"}, "shortest_distances_of_other_pairs_Å": {"V–V": 2.97}, "lowest_mixture_of_other_formulas": [{"formula": "V3O5F", "space_group": "Pmn2_1", "share_of_atoms": 0.75, "formation_energy_eV_per_atom": -2.609, "structure_is_from": "the Materials Project"}, {"formula": "VOF", "space_group": "Pmn2_1", "share_of_atoms": 0.25, "formation_energy_eV_per_atom": -2.847, "structure_is_from": "our own calculations"}], "energy_above_that_mixture_meV_per_atom": 2}, "measured": ["Measured on V2O3F (rutile, P42/mnm): density 4.57 g/cm³ (X-ray density, X-ray cell)."], "structure": {"cell": {"a": 8.655, "b": 6.742, "c": 6.953, "beta": 111.36}, "sites": [["V", "2a", 0, 0, 0], ["V", "2b", 0, 0.9524, 0.5], ["V", "4c", 0.1664, 0.4084, 0.6672], ["V", "4c", 0.1668, 0.4555, 0.1667], ["O", "2a", 0, 0.2595, 0], ["O", "4c", 0.0648, 0.4544, 0.371], ["O", "4c", 0.1017, 0.949, 0.295], ["O", "4c", 0.1642, 0.1484, 0.6661], ["O", "4c", 0.2309, 0.9543, 0.0376], ["F", "2a", 0, 0.6561, 0], ["F", "4c", 0.1685, 0.7511, 0.6662]], "relaxed_in": "r²SCAN+U (U = 1 eV on V)", "before_relaxation": {"source": "a calculated one from the Materials Project", "space_group": "C2", "cell": {"a": 8.664, "b": 6.669, "c": 6.942, "beta": 111.16}, "sites": [["V", "2a", 0, 0, 0], ["V", "2b", 0, 0.963, 0.5], ["V", "4c", 0.164, 0.4211, 0.6658], ["V", "4c", 0.1677, 0.4614, 0.1651], ["O", "2a", 0, 0.2682, 0], ["O", "4c", 0.0671, 0.4607, 0.3688], ["O", "4c", 0.1016, 0.951, 0.2976], ["O", "4c", 0.1624, 0.1506, 0.6656], ["O", "4c", 0.2318, 0.9598, 0.0367], ["F", "2a", 0, 0.6645, 0], ["F", "4c", 0.1685, 0.7536, 0.6676]]}}, "notes_on_the_results": {"notes": ["Through their 5 O and 1 F, V1 and V3 each share edges with 2 V, and corners with 8 V (V–O/F–V 129 to 133°). Through their 4 O and 2 F, V2 and V4 each share edges with 2 V, and corners with 8 V (V–O/F–V 129 to 133°).", "Another structure of this formula, one from the Materials Project in space group Imma, lies 3 meV per atom below the crystal, which counts as a tie, and has nearly the same volume.", "Occupations of the d shells' natural orbitals, out of 1 for each spin, with U = 1 eV on V: V1, majority 0.97, 0.34, 0.31 × 2, 0.29 and minority 0.27, 0.26, 0.17, 0.16, 0.08; V2, majority 0.98, 0.91, 0.29, 0.20, 0.17 and minority 0.23, 0.18, 0.11, 0.08, 0.06; V3, majority 0.96, 0.34, 0.32, 0.31, 0.30 and minority 0.27, 0.26, 0.17, 0.16, 0.09; V4, majority 0.98, 0.92, 0.30, 0.19, 0.17 and minority 0.24, 0.17, 0.11, 0.08, 0.05.", "The electrons with a U may settle in several states, and this is the lowest that a search found in this cell.", "The band gap is indirect, from the zone-boundary point k = (0.5, 0.5, −0.5) to a point near k = (0.12, 0, −0.37). Both edges of the gap belong to the majority spin. The least direct gap within one spin lies at a point near k = (0.15, 0, −0.45). Here k is in the reciprocal axes of the conventional cell."]}, "run_times": {"relaxation_and_ground_state": ["The learned potential PET-OMat, first guess at the structure, which DFT may not use (18 atoms): 14 s on 4 vCPUs (AMD EPYC).", "r²SCAN+U single point, 5 runs (18 atoms): from 18 s (32 k-points, spin-polarised, light settings) to 40 s (48 k-points, spin-polarised) on 4 vCPUs (Intel Xeon), summing to 2.2 min.", "r²SCAN+U single point, 27 runs (spin-polarised): from 13 s (18 atoms, 147 k-points, light settings) to 68 s (72 atoms, 48 k-points, light settings) on 16 vCPUs, summing to 14 min.", "r²SCAN+U search for the lowest filling of the orbitals, 2 runs (18 atoms, spin-polarised, light settings): 36 s (18 k-points) and 1.7 min (16 k-points) on 4 vCPUs (Intel Xeon).", "r²SCAN+U relaxation, 3 runs (spin-polarised, 7 steps): from 45 s (18 atoms, 128 k-points) to 2.0 min (36 atoms, 60 k-points) on 16 vCPUs (Intel Xeon), summing to 3.6 min.", "r²SCAN+U single point with band energies, 3 runs (18 atoms, 243 k-points, spin-polarised): from 19 s (bands at 55 k-points) to 80 s (bands at 199 k-points) on 16 vCPUs, summing to 2.3 min.", "Together these used 5.7 vCPU-hours."]}}